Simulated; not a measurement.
{"formula": "Zr4TiNi", "space_group": "P4/mcc", "property": "relaxed structure and formation energy", "method": {"name": "r²SCAN", "program": "dft", "known_error": "On magnetic metals in our tests, it missed measured formation enthalpies by 0.08 eV per atom and volumes by 2% on average. Its competing phases and elements may have used any of our builds. Put on one zero, their energies agreed within 0.13 meV per atom in nine of ten, but about one magnetic run in fifty ended in another state."}, "notes": ["A learned potential took the relaxation's first steps, and DFT finished it. No distortion of lower symmetry was looked for, except any that an order of spins or orbitals brings, so the crystal may be unstable against one.", "The hull is built from a list of measured and predicted phases of these elements, in the same method. Most of those were relaxed by a learned potential and then loosely by DFT, which in a few left the potential's cell as it was.", "In our tests the cohesive energies of 22 transition metals missed by 0.4 eV per atom on average, and a compound carries its elements' errors in proportion.", "The states at the Fermi level are averaged over about 0.1 eV.", "The formation energy is relative to ω-Zr (lower in r²SCAN than its usual form), ω-Ti (lower in r²SCAN than its usual form) and ferromagnetic fcc Ni.", "Our list of phases has no other structure of this formula, so none was compared."], "caution": "Some of these results are doubtful; see the notes after them.", "structure": {"cell": {"a": 6.573, "c": 5.608}, "sites": [["Zr", "8m", 0.1795, 0.3532, 0], ["Ti", "2a", 0, 0, 0.25], ["Ni", "2c", 0.5, 0.5, 0.25]], "relaxed_in": "r²SCAN", "before_relaxation": {"source": "a calculated one from the Alexandria database", "space_group": "P4/mcc", "cell": {"a": 6.616, "c": 5.564}, "sites": [["Zr", "8m", 0.1781, 0.3511, 0], ["Ti", "2a", 0, 0, 0.25], ["Ni", "2c", 0.5, 0.5, 0.25]]}}, "values": {"formation_energy_eV_per_atom": -0.036, "energy_above_hull_meV_per_atom": 121, "cohesive_energy_eV_per_atom": 5.39, "band_gap_eV": 0.0, "states_at_fermi_level_per_eV_per_atom": 1.38, "unenhanced_sommerfeld_coefficient_mJ_per_K2_per_mol_of_atoms": 3.24, "density_g_per_cm3": 6.46, "volume_Å3_per_atom": 20.19, "magnetic_order": "ferromagnetic", "kind_of_order_is_decided_in_this_method": false, "net_moment_μB_per_formula_unit": 1.05, "dimensions_of_bonding": 3, "is_polar": false, "nearest_neighbours_Å": {"Zr–Ni": 2.71, "Ti–Ti": 2.8}, "neighbours": {"Zr": "2 Ni at 2.71 Å, 2 Ti at 2.96 Å and 11 Zr at 3.05 to 3.68 Å", "Ti": "2 Ti at 2.80 Å and 8 Zr at 2.96 Å", "Ni": "8 Zr at 2.71 Å and 2 Ni at 2.80 Å"}, "lowest_mixture_of_other_formulas": [{"formula": "ZrTiNi", "space_group": "Pnma", "share_of_atoms": 0.5, "formation_energy_eV_per_atom": -0.313, "structure_is_by_analogy": true}, {"formula": "Zr", "share_of_atoms": 0.5}], "energy_above_that_mixture_meV_per_atom": 121}, "notes_on_the_results": {"notes": ["The magnetic order is undecided, since a rougher run with opposed spins, which are slight within the atomic spheres, ended near or below parallel spins and wasn't followed up. DFT often gives a metal weak moments that the real one lacks, so this one's may not be real."]}, "run_times": {"relaxation_and_ground_state": ["The learned potential PET-OMat, first guess at the structure, which DFT may not use (12 atoms): 10 s on 4 vCPUs (AMD EPYC).", "r²SCAN single point, 12 runs (12 atoms): from 21 s (180 k-points, light settings) to 3.1 min (180 k-points, spin-polarised, light settings) on 4 vCPUs (Intel Xeon), summing to 12 min.", "r²SCAN single point, 13 runs (spin-polarised): from 31 s (24 atoms, 100 k-points, light settings) to 2.6 min (24 atoms, 128 k-points, light settings) on 16 vCPUs, summing to 22 min.", "r²SCAN relaxation (12 atoms, 160 k-points, spin-polarised, 5 steps): 26 s on 16 vCPUs (Intel Xeon).", "r²SCAN single point with band energies (12 atoms, 360 k-points, bands at 108 k-points, spin-polarised): 16 s on 16 vCPUs (AMD EPYC).", "Together these used 6.9 vCPU-hours."]}}